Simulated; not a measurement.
{"material": "amorphous SiO₂/largely crystalline HfO₂ with an oxide layer of 50% Ce and 50% Ge", "family": "dipole layers between amorphous silica and largely crystalline hafnia", "design": {"dopant": "Ge", "codopant": "Ce", "share": 50}, "added_cations_1e14_per_cm2": {"Ce": 3.63, "Ge": 3.63}, "method": "Learned potentials made this structure. NEP89 quenched the two films, and PET-MAD relaxed them, and then, with every mass set to 25 u, melted the middle of the stack at 5000 K, held it at 3200 K for 4.5 ps, cooled it to 1400 K in 9 ps and then to 100 K, and relaxed it. r²SCAN at 500 eV (PAW, Γ point, dipole correction) then relaxed it for up to 12 steps, towards 0.12 eV/Å. Atoms tagged 0 stayed where the potentials put them, and those tagged 2 moved as one body. The undoped stacks' and crystalline oxides' values were calculated beforehand in the DFT code, with the same PAW files. A threshold shift is the vacuum step of a blank, which is the same stack with a layer of HfO₂, less this stack's.", "check_against_measurements": "This method missed its check: for six elements, differences between mean shifts were 0.32 V off, where 0.25 was allowed and predicting no change gives 0.44. That supports a large change's direction, and not its size. The other quantities are unchecked. No measured shift was compared for Ce. No measured shift was compared for Ge.", "limits": "There is no silicon channel, gate metal or fixed charge, and the layer was put at the interface by hand. The potentials have no explicit long-range electrostatics. PET-MAD's energies favour large dipoles more than r²SCAN's do, so it probably exaggerates differences between layers. The slab's free faces can set its gap. The melt's height is fixed by an assumed volume for each oxide, which the added thickness mostly repeats.", "note": "This is one small glass. Its step scatters from glass to glass by 0.6 to 1.2 V, depending on the layer, so only the mean of many is a prediction. A state's shares are as the DFT code divides it among the atoms, and another division would give other shares.", "zero_of_the_shifts": "The blank only adds HfO₂ to HfO₂, which should shift nothing, yet its vacuum step lies 0.26 ± 0.05 V from that of the stack with no layer, for an unknown cause. So the zero of these shifts is unsure by about that much, and those from the blank were mostly more negative than the measured ones.", "threshold_shift_of_all_cells_V": {"mean": -0.392, "standard_error": 0.061, "cells": 122, "mean_from_the_stack_with_no_layer": -0.126}, "r2SCAN": {"vacuum_step_hafnia_less_silica_eV": -0.611, "slab_gap_eV": 0.352, "highest_filled_state_shares": {"O": 0.92, "Si": 0.0, "Hf": 0.05, "Ge": 0.0, "Ce": 0.03}, "lowest_empty_state_shares": {"O": 0.03, "Si": 0.0, "Hf": 0.0, "Ge": 0.0, "Ce": 0.97}, "threshold_shift_V": -0.305, "largest_force_left_eV_per_angstrom": 0.052, "dopants": {"Ce": {"effective_coordination_number": 4.29, "oxygen_bond_angstrom": 2.206, "share_of_its_oxygens_on_Si": 0.18, "share_of_its_oxygens_on_Hf": 0.76}, "Ge": {"effective_coordination_number": 3.98, "oxygen_bond_angstrom": 1.755, "share_of_its_oxygens_on_Si": 0.47, "share_of_its_oxygens_on_Hf": 0.27}}, "Si_O_Si_bridges": 43, "oxygens_on_one_Si": 12, "O_O_bonds": 0}, "structure_from_the_learned_potentials": {"cell_angstrom": [10.5, 10.5, 30.0], "elements": "O O O O O O O O O O Si O O Si O Si O Si Si Si O O Si O Si Si O O O O O O O O O Si Si Si Si O O O O Si Si Si Si O O O O O O Si O Si Si Si O Si Si O O O Si O O O O O O O O O Hf O O Hf O O O O Hf Hf O Hf Hf O O O O O O O Hf Hf Hf O O O Hf O O O O Hf O O O O O Hf Hf O O O O Hf O O O Hf Hf O O Hf Hf O O O Hf O Hf O O Hf Hf O Hf O Hf O O O O Ge O O O O O Ge Ge O Ce O O O Ce Ce O Ge O O O O O Ce", "tags": "111111010110011001101100110001111110100000001100101011010100010101000000212212122222111121121111122112211112221212222211212122112222211111212211111111111111111111111111", "positions_angstrom": [[1.738, 3.153, 14.368], [9.286, 1.125, 16.374], [8.527, 10.311, 10.65], [0.12, 9.221, 11.343], [1.42, 3.274, 11.738], [0.235, 1.13, 10.92], [4.453, 9.65, 7.034], [8.493, 5.371, 13.701], [8.537, 1.467, 6.585], [1.181, 9.563, 19.384], [4.284, 5.885, 12.644], [7.376, 3.233, 5.272], [0.946, 4.693, 7.274], [0.549, 2.393, 15.241], [5.898, 0.327, 10.971], [6.876, 3.673, 9.195], [5.668, 2.308, 6.797], [8.27, 2.216, 15.456], [0.628, 2.645, 10.497], [7.638, 4.477, 6.313], [7.499, 4.765, 10.19], [7.013, 2.118, 9.687], [7.037, 1.801, 6.057], [3.736, 7.984, 9.092], [10.483, 8.951, 12.898], [10.083, 10.164, 10.02], [4.227, 7.091, 6.686], [0.634, 2.072, 6.865], [2.06, 8.692, 7.167], [9.908, 7.517, 13.354], [5.742, 5.461, 13.214], [4.368, 6.179, 11.024], [7.55, 1.066, 14.385], [9.299, 9.924, 13.588], [0.674, 5.264, 13.318], [10.15, 5.696, 7.297], [9.772, 5.982, 12.955], [1.544, 3.213, 7.603], [5.978, 0.838, 9.444], [6.539, 0.26, 5.68], [0.088, 8.867, 8.999], [5.784, 6.479, 8.662], [7.687, 3.846, 7.811], [4.573, 2.698, 7.923], [5.656, 9.434, 11.801], [4.942, 7.192, 9.889], [0.469, 8.68, 7.417], [9.09, 5.178, 6.172], [5.889, 8.227, 10.738], [5.279, 3.87, 8.837], [6.74, 9.491, 13.025], [10.352, 9.984, 6.642], [9.697, 3.473, 10.366], [7.77, 9.96, 14.239], [9.738, 0.863, 8.772], [1.764, 4.103, 13.063], [5.798, 6.813, 7.055], [9.11, 5.005, 10.153], [4.536, 1.378, 8.879], [9.944, 0.983, 7.171], [3.575, 8.362, 7.504], [5.36, 0.559, 16.446], [6.461, 5.6, 6.226], [9.612, 2.556, 14.406], [6.073, 9.755, 6.897], [7.519, 9.267, 15.658], [9.519, 5.755, 8.791], [6.605, 8.215, 6.745], [3.15, 3.108, 7.262], [6.627, 10.364, 8.312], [1.504, 2.949, 9.191], [10.481, 7.232, 6.9], [4.664, 1.333, 22.911], [6.414, 9.773, 18.543], [1.162, 8.054, 24.3], [1.16, 9.308, 22.717], [3.464, 2.403, 16.779], [6.411, 5.469, 23.2], [0.34, 3.39, 16.503], [1.164, 6.582, 22.913], [6.41, 4.095, 24.67], [8.158, 9.31, 22.717], [9.912, 5.471, 23.2], [4.664, 2.802, 24.302], [1.271, 0.994, 15.679], [1.164, 4.646, 20.533], [9.661, 2.898, 18.22], [9.14, 8.104, 20.444], [8.161, 6.585, 22.91], [4.656, 4.168, 18.845], [2.427, 2.898, 20.498], [1.165, 4.056, 22.72], [8.362, 4.041, 19.422], [9.069, 9.407, 18.194], [0.526, 8.413, 20.827], [1.173, 1.214, 20.414], [4.451, 3.342, 20.61], [2.914, 1.655, 24.728], [2.911, 4.096, 24.678], [1.369, 6.956, 19.768], [8.16, 2.693, 20.898], [9.907, 1.656, 24.727], [2.914, 6.906, 24.728], [3.555, 8.478, 20.344], [0.74, 4.35, 18.65], [3.161, 0.301, 16.436], [4.102, 9.48, 12.217], [6.411, 9.346, 24.676], [8.162, 1.338, 22.902], [4.662, 6.584, 22.909], [0.622, 1.406, 18.466], [9.909, 0.22, 23.201], [2.504, 8.105, 18.418], [6.41, 6.904, 24.727], [9.912, 6.906, 24.726], [4.668, 9.309, 22.715], [4.659, 4.057, 22.719], [2.911, 0.22, 23.2], [2.945, 0.397, 21.092], [8.403, 1.35, 19.423], [1.161, 1.333, 22.917], [4.662, 10.272, 20.015], [4.663, 8.054, 24.3], [10.053, 0.026, 21.121], [2.912, 9.347, 24.669], [8.162, 2.804, 24.296], [0.015, 10.343, 17.338], [6.183, 5.436, 21.085], [8.162, 4.062, 22.714], [6.416, 1.653, 24.725], [8.161, 8.054, 24.301], [9.91, 4.098, 24.672], [6.414, 0.217, 23.2], [3.136, 5.364, 21.08], [2.146, 6.475, 17.063], [4.727, 6.893, 20.594], [8.023, 9.82, 19.881], [6.439, 7.884, 20.339], [1.162, 2.806, 24.304], [4.734, 5.063, 16.433], [2.913, 5.468, 23.205], [9.907, 9.347, 24.673], [3.71, 9.85, 18.169], [7.013, 3.386, 14.971], [4.748, 1.675, 19.311], [6.165, 9.515, 16.826], [9.953, 5.548, 21.15], [3.742, 9.726, 14.903], [7.299, 3.177, 12.287], [5.345, 7.99, 16.469], [10.348, 2.809, 20.632], [7.065, 4.369, 13.553], [3.182, 8.823, 13.568], [6.42, 0.034, 21.048], [2.454, 4.546, 17.072], [4.253, 6.798, 18.614], [1.466, 9.103, 13.539], [1.663, 9.258, 16.866], [8.337, 1.455, 11.866], [7.954, 6.242, 19.979], [6.983, 6.186, 18.038], [5.426, 6.424, 17.3], [3.259, 4.662, 12.888], [3.66, 7.138, 13.47], [7.924, 2.885, 17.006], [6.276, 2.745, 21.136], [9.578, 5.929, 11.351], [5.517, 2.785, 17.433]]}, "structure_after_r2SCAN": {"cell_angstrom": [10.5, 10.5, 30.0], "elements": "O O O O O O O O O O Si O O Si O Si O Si Si Si O O Si O Si Si O O O O O O O O O Si Si Si Si O O O O Si Si Si Si O O O O O O Si O Si Si Si O Si Si O O O Si O O O O O O O O O Hf O O Hf O O O O Hf Hf O Hf Hf O O O O O O O Hf Hf Hf O O O Hf O O O O Hf O O O O O Hf Hf O O O O Hf O O O Hf Hf O O Hf Hf O O O Hf O Hf O O Hf Hf O Hf O Hf O O O O Ge O O O O O Ge Ge O Ce O O O Ce Ce O Ge O O O O O Ce", "tags": "111111010110011001101100110001111110100000001100101011010100010101000000212212122222111121121111122112211112221212222211212122112222211111212211111111111111111111111111", "positions_angstrom": [[1.723, 3.102, 14.331], [9.302, 0.943, 16.188], [8.518, 10.322, 10.637], [0.094, 9.204, 11.325], [1.349, 3.269, 11.734], [0.238, 1.111, 10.906], [4.453, 9.65, 7.034], [8.498, 5.306, 13.685], [8.537, 1.467, 6.585], [1.189, 9.347, 19.231], [4.286, 5.83, 12.615], [7.376, 3.233, 5.272], [0.946, 4.693, 7.274], [0.53, 2.251, 15.128], [5.889, 0.302, 10.959], [6.876, 3.673, 9.195], [5.668, 2.308, 6.797], [8.275, 2.069, 15.361], [0.603, 2.635, 10.475], [7.638, 4.477, 6.313], [7.496, 4.767, 10.191], [7.012, 2.116, 9.684], [7.037, 1.801, 6.057], [3.736, 7.984, 9.092], [10.47, 8.898, 12.871], [10.083, 10.155, 10.01], [4.227, 7.091, 6.686], [0.634, 2.072, 6.865], [2.06, 8.692, 7.167], [9.857, 7.484, 13.34], [5.75, 5.379, 13.152], [4.36, 6.164, 11.006], [7.495, 0.97, 14.283], [9.284, 9.881, 13.538], [0.691, 5.26, 13.342], [10.15, 5.696, 7.297], [9.776, 5.942, 12.959], [1.544, 3.213, 7.603], [5.978, 0.838, 9.444], [6.539, 0.26, 5.68], [0.088, 8.867, 8.999], [5.784, 6.479, 8.662], [7.687, 3.846, 7.811], [4.573, 2.698, 7.923], [5.645, 9.386, 11.745], [4.937, 7.177, 9.878], [0.469, 8.68, 7.417], [9.09, 5.178, 6.172], [5.926, 8.197, 10.681], [5.279, 3.87, 8.837], [6.728, 9.386, 12.961], [10.352, 9.984, 6.642], [9.67, 3.44, 10.312], [7.743, 9.859, 14.17], [9.738, 0.863, 8.772], [1.754, 4.081, 13.049], [5.798, 6.813, 7.055], [9.109, 4.987, 10.143], [4.536, 1.378, 8.879], [9.944, 0.983, 7.171], [3.575, 8.362, 7.504], [5.365, 0.426, 16.369], [6.461, 5.6, 6.226], [9.6, 2.405, 14.251], [6.073, 9.755, 6.897], [7.491, 9.146, 15.569], [9.519, 5.755, 8.791], [6.605, 8.215, 6.745], [3.15, 3.108, 7.262], [6.627, 10.364, 8.312], [1.504, 2.949, 9.191], [10.481, 7.232, 6.9], [4.669, 1.113, 22.766], [6.418, 9.575, 18.438], [1.167, 7.834, 24.155], [1.164, 9.088, 22.572], [3.452, 2.265, 16.675], [6.416, 5.25, 23.055], [0.268, 3.226, 16.391], [1.169, 6.363, 22.768], [6.415, 3.875, 24.525], [8.163, 9.09, 22.572], [9.917, 5.251, 23.055], [4.669, 2.582, 24.157], [1.286, 0.867, 15.521], [1.173, 4.46, 20.397], [9.682, 2.714, 18.152], [9.164, 7.91, 20.26], [8.166, 6.366, 22.765], [4.698, 4.006, 18.73], [2.434, 2.7, 20.345], [1.17, 3.837, 22.575], [8.343, 3.849, 19.298], [9.079, 9.248, 18.043], [0.542, 8.205, 20.679], [1.192, 1.019, 20.273], [4.452, 3.166, 20.491], [2.919, 1.435, 24.583], [2.916, 3.876, 24.534], [1.393, 6.751, 19.629], [8.146, 2.512, 20.785], [9.912, 1.436, 24.582], [2.919, 6.686, 24.583], [3.579, 8.277, 20.205], [0.773, 4.174, 18.508], [3.161, 0.186, 16.34], [4.078, 9.383, 12.11], [6.416, 9.126, 24.531], [8.167, 1.118, 22.757], [4.667, 6.365, 22.764], [0.638, 1.208, 18.315], [9.914, 0.0, 23.056], [2.507, 7.924, 18.262], [6.416, 6.684, 24.582], [9.917, 6.686, 24.581], [4.673, 9.089, 22.57], [4.664, 3.838, 22.574], [2.916, 0.0, 23.055], [2.949, 0.192, 20.946], [8.42, 1.17, 19.306], [1.166, 1.113, 22.772], [4.672, 10.076, 19.883], [4.668, 7.834, 24.155], [10.061, -0.179, 20.968], [2.917, 9.127, 24.524], [8.167, 2.584, 24.151], [0.02, 10.156, 17.178], [6.168, 5.2, 20.932], [8.167, 3.842, 22.569], [6.421, 1.433, 24.58], [8.166, 7.835, 24.156], [9.915, 3.878, 24.527], [6.419, -0.002, 23.055], [3.157, 5.152, 20.93], [2.119, 6.325, 16.9], [4.712, 6.673, 20.456], [8.07, 9.653, 19.751], [6.444, 7.625, 20.18], [1.167, 2.586, 24.16], [4.686, 4.894, 16.276], [2.918, 5.248, 23.06], [9.912, 9.127, 24.528], [3.725, 9.663, 18.034], [7.052, 3.295, 14.909], [4.737, 1.493, 19.18], [6.126, 9.351, 16.728], [9.955, 5.344, 21.002], [3.775, 9.694, 14.772], [7.33, 3.125, 12.241], [5.313, 7.829, 16.331], [10.357, 2.62, 20.436], [7.075, 4.312, 13.524], [3.183, 8.748, 13.488], [6.435, -0.19, 20.905], [2.422, 4.384, 16.894], [4.23, 6.602, 18.466], [1.463, 8.996, 13.484], [1.687, 9.114, 16.705], [8.374, 1.418, 11.891], [7.943, 6.049, 19.823], [6.951, 5.962, 17.853], [5.394, 6.249, 17.147], [3.254, 4.608, 12.841], [3.686, 7.071, 13.467], [7.924, 2.657, 16.922], [6.268, 2.507, 20.984], [9.616, 5.87, 11.352], [5.539, 2.62, 17.347]]}, "run_times": ["melt and quench of 2 cells with the learned potential PET-MAD, 64 runs (168 atoms): 2,917 to 5,629 s each on 4 vCPUs (AMD EPYC, Intel Xeon).", "r²SCAN relaxation, 128 runs (168 atoms): 474 to 12,619 s each on 16 vCPUs (AMD EPYC, Intel Xeon).", "HSE06 single point, 4 runs (168 atoms): 518 to 1,249 s each on 16 vCPUs (AMD EPYC, Intel Xeon)."]}